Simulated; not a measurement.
{"formula": "Sc2TiN3", "space_group": "I4/mmm", "property": "optical response and colour of a metal", "method": {"name": "r²SCAN", "program": "dft", "known_error": "In our tests on 21 metals, its reflectance near 633 nm missed the measured one by 4 percentage points in the median, but by 19 to 28 in copper, TiN and AuAl₂, and in an earlier test by 38 in VN."}, "notes": ["The spectrum is that of independent particles, without local fields or spin–orbit coupling. The free electrons' damping isn't calculated, but taken as 0.1 eV. The transitions between bands are smeared by 0.1 eV, and their lifetimes, which would smooth peaks and dips, are left out.", "A reflectance is a flat surface's at normal incidence, and the colour is that of its mirror reflection in daylight. They and ε are means over polarisations. The film is free-standing and has that mean ε, and the sunlight is AM1.5G. The sphere is far smaller than the wavelength, and a value for a range is a mean over photon energy. The dip is the lowest clear local minimum from 390 to 750 nm, and its place is only rough.", "The lowest plasmon is taken as the first energy at which ε₁ rises through zero with an ε₂ under 2, or under 5 if that zero is sharp. The strongest peak of energy loss can lie far higher."], "structure": {"cell": {"a": 3.117, "c": 13.164}, "sites": [["Sc", "4e", 0, 0, 0.3351], ["Ti", "2a", 0, 0, 0], ["N", "2b", 0, 0, 0.5], ["N", "4e", 0, 0, 0.1613]], "relaxed_in": "r²SCAN", "starting_structure": "a calculated one from the Alexandria database"}, "values": {"unscreened_plasma_energy_of_free_electrons_eV": 4.99, "polarisation_of_plasmon_and_onset": "none, as they are those of the mean ε", "lowest_plasmon_eV": 1.58, "interband_onset_eV": null, "width_of_clear_window_above_plasmon_eV": 0.0, "reflectance_percent": {"450 nm": 25, "550 nm": 21, "633 nm": 12, "650 nm": 10}, "permittivity_at_633_nm": {"ε1": 3.6, "ε2": 1.6}, "dip_in_reflectance": {"wavelength_nm": 660, "reflectance_percent": 10}, "interband_ε2": {"0.5 eV": 0.81, "0.75 eV": 1.0, "1 eV": 0.74, "1.25 eV": 0.61, "1.5 eV": 0.77, "2 eV": 1.3, "3 eV": 5.0, "5 eV": 6.8}, "colour_CIELAB": {"L*": 52, "a*": -8, "b*": -9, "C*": 13}, "sunlight_absorbed_by_an_opaque_piece_percent": 55, "daylight_through_a_10_nm_film_percent": 70, "width_of_hyperbolic_range_eV": 0.0, "absorption_of_a_small_sphere_in_water_um2_per_um3": {"400 to 700 nm": 9.2, "700 to 1350 nm": 24}, "mean_interband_ε2_from_800_to_2500_nm": 0.78}, "ground_state": {"method": "r²SCAN", "program": "dft", "energy_above_hull_meV_per_atom": 22, "magnetic_order": "none"}, "notes_on_the_results": {"notes": ["With the transitions between bands, the lowest plasmon lies at 1.58 eV, where the mean ε₁ rises through zero and ε₂, with the free electrons' part, is 1.7. By axis, the lowest plasmons are: 1.60 eV across c and none under 8 eV (a zero at 1.53 eV is too damped) along c.", "Up to 8 eV, the mean ε₂ of the transitions between bands has a local peak of 8.0 at 4.3 eV. It is already over 1 at 0.3 eV, the lowest energy that is looked at, so no onset is given. But it falls under 1 higher up. Counting only energies below 5 eV, it stays there longest from 0.79 eV, and that stretch ends at 1.57 eV. It is over 1 at the plasmon, so no clear window, in which it would stay under 1, opens there.", "Between 0.5 and 5 eV, a small sphere of it in water absorbs with its most prominent peak at 1.41 eV, where its cross-section for each volume is 108 μm² per μm³ and ε is −3.6 + 1.1i for the polarisation that absorbs most. The sphere's plasmon needs ε₁ near −3.5 and a small ε₂.", "From 1.54 eV to 1.59 eV, ε₁ is negative for one polarisation and positive for another. But to count as hyperbolic it has to be larger in size than ε₂ in both, and no such range is 0.05 eV wide. Within that stretch it comes nearest at 1.58 eV, where ε is −0.28 + 1.1i across c and 0.59 + 2.8i along c."]}, "run_times": {"this_property": ["r²SCAN single point with independent-particle optics (6 atoms, 1,125 k-points, 37 empty bands): 5.8 min on 4 vCPUs (AMD EPYC)."]}}